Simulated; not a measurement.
{"formula": "Ca4VF10", "space_group": "C2/m", "property": "electric field gradients and quadrupole couplings", "method": {"name": "r²SCAN+U (U = 1 eV on V)", "program": "dft", "known_error": "In our tests on 74 crystals, none a known magnet or with a U, 83 quadrupole couplings lay typically 10% from the measured ones, but small ones can be far off, and in four salts with nearly degenerate d orbitals Fe's Mössbauer splittings were mostly 1.6 to 3 times too large."}, "notes": ["The gradients are for atoms at rest. Vzz is the tensor's principal value of largest size. A coupling is the size of eQVzz/h, for the isotope's tabulated quadrupole moment Q (Stone, IAEA, INDC(NDS)-0833, 2021). A site's number counts its element's sites in the structure's order.", "The gradients are those of the magnetic state, whose order, uneven filling of the orbitals or slight distortion can give a site a gradient or an asymmetry that the structure's symmetry forbids. Where it makes a site's atoms differ, the largest is given. An NQR line leaves out the hyperfine field of that order, which would split it.", "The remaining notes are on the crystal's structure and ground state.", "In our tests on five chlorides and bromides, the gap in r²SCAN with a U was up to 1.5 eV too narrow. We have tested no fluoride, whose gap may be several eV too narrow.", "r²SCAN+U can choose the wrong magnetic order, or give one to a crystal that really has none."], "caution": "Some of these results are doubtful; see the notes after them.", "structure": {"cell": {"a": 6.841, "b": 3.722, "c": 15.459, "beta": 96.68}, "sites": [["Ca", "4i", 0.1969, 0, 0.6026], ["Ca", "4i", 0.409, 0, 0.1918], ["V", "2a", 0, 0, 0], ["F", "4i", 0.0643, 0, 0.1391], ["F", "4i", 0.1487, 0, 0.4491], ["F", "4i", 0.2453, 0, 0.7565], ["F", "4i", 0.3619, 0, 0.0425], ["F", "4i", 0.4575, 0, 0.3458]], "relaxed_in": "r²SCAN+U (U = 1 eV on V)", "starting_structure": "a calculated one from the Alexandria database"}, "values": {"sites": {"Ca1": {"Vzz_1e21_V_per_m2": 0.92, "asymmetry": 0.0, "isotope": "43Ca", "quadrupole_coupling_size_MHz": 0.907, "highest_NQR_line_MHz": 0.194}, "Ca2": {"Vzz_1e21_V_per_m2": -1.0, "asymmetry": 0.83, "isotope": "43Ca", "quadrupole_coupling_size_MHz": 0.99, "highest_NQR_line_MHz": 0.197}, "V": {"Vzz_1e21_V_per_m2": -2.2, "asymmetry": 0.11, "Vzz_axis": "at 38° to its shortest bond (to F)", "isotope": "51V", "quadrupole_coupling_size_MHz": 2.76, "highest_NQR_line_MHz": 0.591}, "F1": {"Vzz_1e21_V_per_m2": 2.75, "asymmetry": 0.23}, "F2": {"Vzz_1e21_V_per_m2": 0.45, "asymmetry": 0.26}, "F3": {"Vzz_1e21_V_per_m2": 0.47, "asymmetry": 0.04}, "F4": {"Vzz_1e21_V_per_m2": 4.11, "asymmetry": 0.31}, "F5": {"Vzz_1e21_V_per_m2": 0.45, "asymmetry": 0.1}}}, "ground_state": {"method": "r²SCAN+U", "program": "dft", "energy_above_hull_meV_per_atom": 50, "magnetic_order": "antiferromagnetic"}, "notes_on_the_results": {"notes": ["By Löwdin's projections, V's d orbitals hold 3.40 electrons, and dxy + dx²−y² − (dxz + dyz)/2 − dz² is −0.21, with z along the axis of Vzz. These counts move charge from anions to cations, so they compare only between sites with like neighbours, and to about 0.03 electron. A positive imbalance makes Vzz more positive, but uneven p orbitals, which aren't counted, often outweigh it.", "Where the asymmetry is near 1, Vzz's sign and axis say little.", "The remaining notes are on the crystal's structure and ground state.", "The crystal's relaxation began in space group R-3m with 15 atoms in the primitive cell, and didn't keep that symmetry."]}, "run_times": {"this_property": ["r²SCAN+U single point with electric field gradients (30 atoms, 100 k-points, spin-polarised): 32 s on 16 vCPUs (AMD EPYC).", "r²SCAN+U single point (30 atoms, 100 k-points, spin-polarised): 34 s on 16 vCPUs (AMD EPYC).", "Together these used 18 vCPU-minutes."]}}